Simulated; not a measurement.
{"formula": "NaCa2Al4(CO3)4(OH)8Cl", "space_group": "P4/nmm", "property": "relaxed structure and formation energy", "method": {"name": "r²SCAN+rVV10", "program": "dft", "known_error": "On molecular and organic crystals with hydrogen in our tests, none with a Hubbard U, it put 14 formation energies 0.1 eV per atom below their measured enthalpies, and made volumes 5% too small, on average. Its competing phases and elements may have used any of our builds. Put on one zero, their energies agreed within 0.13 meV per atom in nine of ten, but about one magnetic run in fifty ended in another state."}, "notes": ["The hull is built from a list of measured and predicted phases of these elements, in the same method. Most of those were relaxed by a learned potential and then loosely by DFT, which in a few left the potential's cell as it was.", "The formation energy leaves out zero-point energy, which matters with so much hydrogen.", "A label such as H1 counts that element's sites, in the structure's order.", "Our list of phases has no other structure of this formula, so none was compared.", "The gap in r²SCAN+rVV10 is typically 20 to 30% too narrow, by our tests."], "structure": {"origin_choice": 2, "cell": {"a": 11.172, "c": 6.493}, "sites": [["Na", "2c", 0.25, 0.25, 0.0753], ["Ca", "4d", 0, 0, 0], ["Al", "8h", 0.0952, 0.9048, 0.5], ["H", "8i", 0.25, 0.5564, 0.2619], ["H", "8j", 0.121, 0.121, 0.4171], ["C", "8i", 0.25, 0.5115, 0.8449], ["O", "8i", 0.25, 0.0371, 0.0221], ["O", "8i", 0.25, 0.5937, 0.397], ["O", "8j", 0.0607, 0.0607, 0.3877], ["O", "16k", 0.0367, 0.6497, 0.2411], ["Cl", "2c", 0.25, 0.25, 0.5286]], "relaxed_in": "r²SCAN+rVV10", "before_relaxation": {"source": "a measured one from the Crystallography Open Database", "space_group": "P4/nmm", "origin_choice": 2, "cell": {"a": 11.198, "c": 6.564}, "sites": [["Na", "2c", 0.25, 0.25, 0.063], ["Ca", "4d", 0, 0, 0], ["Al", "8h", 0.0952, 0.9048, 0.5], ["H", "8i", 0.25, 0.566, 0.28], ["H", "8j", 0.109, 0.109, 0.423], ["C", "8i", 0.25, 0.514, 0.8435], ["O", "8i", 0.25, 0.0347, 0.0181], ["O", "8i", 0.25, 0.593, 0.4008], ["O", "8j", 0.0612, 0.0612, 0.3928], ["O", "16k", 0.0391, 0.6497, 0.2409], ["Cl", "2c", 0.25, 0.25, 0.5314]]}}, "values": {"formation_energy_eV_per_atom": -2.132, "energy_above_hull_meV_per_atom": 0, "cohesive_energy_eV_per_atom": 5.34, "band_gap_eV": 5.87, "gap_is_direct": false, "least_direct_gap_eV": 5.88, "density_g_per_cm3": 2.55, "volume_Å3_per_atom": 10.13, "magnetic_order": "none", "dimensions_of_bonding": 3, "is_polar": false, "nearest_neighbours_Å": {"H–O": 0.97, "C–O": 1.27, "Al–O": 1.85, "H–Cl": 2.16, "Ca–O": 2.33, "Na–O": 2.4}, "neighbours": {"Na": "4 O at 2.40 Å and 2 Cl at 2.94 and 3.55 Å [NaO₄Cl₂ octahedron, uneven bonds, angles 82 to 98°; 4 more O at 3.61 Å]", "Ca": "10 O (4 at 2.33, 2 at 2.69 and 4 at 2.83 Å)", "Al": "6 O (2 at 1.85, 2 at 1.90 and 2 at 1.93 Å) [AlO₆ octahedron, angles 77 to 98°]", "H1": "1 O at 0.97 Å, facing 1 O at 1.87 Å (O–H···O 172°)", "H2": "1 O at 0.97 Å, facing 1 Cl at 2.16 Å (O–H···Cl 172°)", "C": "3 O (1 at 1.27 and 2 at 1.28 Å)", "O1": "1 C at 1.27 Å, 1 Na at 2.40 Å and 2 Ca at 2.83 Å", "O2": "1 H at 0.97 Å and 2 Al at 1.85 Å (Al–O–Al 138°)", "O3": "1 H at 0.97 Å, 2 Al at 1.93 Å (Al–O–Al 103°) and 1 Ca at 2.69 Å", "O4": "1 C at 1.28 Å, 1 Al at 1.90 Å (C–O–Al 138°) and 1 Ca at 2.33 Å", "Cl": "4 H at 2.16 Å (bonded to other atoms) and 2 Na at 2.94 and 3.55 Å (Na–Cl–Na 180°)"}, "shortest_distances_of_other_pairs_Å": {"Ca–C": 2.97, "Al–Al": 3.01, "Na–C": 3.28, "Ca–Al": 3.58, "Na–Ca": 3.98}, "lowest_mixture_of_other_formulas": [{"formula": "CaCO3", "space_group": "Pnma", "share_of_atoms": 0.25, "formation_energy_eV_per_atom": -2.484, "structure_is_from": "the Materials Project"}, {"formula": "NaAl(CO3)2", "space_group": "R-3", "share_of_atoms": 0.25, "formation_energy_eV_per_atom": -2.131, "structure_is_from": "Alexandria"}, {"formula": "AlO(OH)", "space_group": "Pnma", "share_of_atoms": 0.2, "formation_energy_eV_per_atom": -2.55, "structure_is_from": "the Materials Project"}, {"formula": "AlCl3·6H2O", "space_group": "R-3c", "share_of_atoms": 0.183, "formation_energy_eV_per_atom": -1.316, "structure_is_from": "the Materials Project"}, {"formula": "Al(OH)3", "space_group": "P2_12_12_1", "share_of_atoms": 0.117, "formation_energy_eV_per_atom": -1.926, "structure_is_from": "the Materials Project"}], "energy_above_that_mixture_meV_per_atom": -2}, "measured": ["Measured at an unlisted temperature: a = 11.198 Å and c = 6.564 Å (Tschermaks Mineralogische und Petrographische Mitteilungen 28, 65, 1981; COD 9009604). The relaxed volume is 1.5% smaller. In the measured cell, the relaxed fractional coordinates put every atom but H within 0.09 Å of its measured place, and every H within 0.20 Å. A measured place of H is often rough, above all where it was found with X-rays, which hardly see H and put it too near the atom that it is bonded to.", "Measured: density 2.51 g/cm³ (tunisite).", "Measured: density 2.51 g/cm³ (tunisite, measured specific gravity).", "Measured: density 2.48 g/cm³ (tunisite, calculated from X-ray cell).", "Measured: volume 10.29 Å³/atom (diffraction)."], "notes_on_the_results": {"notes": ["DFT reaches this structure both by itself and after a learned potential has taken the relaxation's first steps. No distortion of lower symmetry was looked for, except any that an order of spins or orbitals brings, so the crystal may be unstable against one.", "Through its 4 O and 2 Cl, Na shares edges with 4 Ca, and corners with 2 Na (Na–Cl–Na 180°) and 4 C. Through its 10 O, Ca shares edges with 2 Na, 4 Al and 4 C, and corners with 4 Ca. Through its 6 O, Al shares edges with 2 Ca and 1 Al, and corners with 2 Al (Al–O–Al 138°) and 2 C. Through its 3 O, C shares edges with 2 Ca, and corners with 1 Na and 2 Al.", "The formation energy is relative to bcc Na, fcc Ca, fcc Al, H₂ molecules, graphite, O₂ molecules and Cl₂ molecules.", "The Al(OH)₃ in the mixture lies 12 meV per atom below a measured form, which is in space group P2_1/c (COD 1200016).", "The relaxed crystal is itself among the listed phases, one from the Materials Project, and the Materials Project or the COD lists a sample in its space group.", "No moments survive from a start with parallel spins.", "The band gap is indirect, from A to Γ. The least direct gap lies at Γ."]}, "run_times": {"relaxation_and_ground_state": ["The learned potential PET-MAD, first guess at the structure, which DFT may not use (80 atoms): 18 s on 4 vCPUs (Intel Xeon).", "r²SCAN+rVV10 single point, 3 runs (80 atoms): from 19 s (54 k-points) to 28 s (12 k-points, spin-polarised) on 16 vCPUs (AMD EPYC), summing to 70 s.", "r²SCAN+rVV10 relaxation, 2 runs (80 atoms, 7 steps): 23 s (12 k-points) and 28 s (8 k-points) on 16 vCPUs (AMD EPYC).", "r²SCAN+rVV10 single point with band energies, 2 runs (80 atoms, 12 k-points): 10 s (bands at 12 k-points) and 35 s (bands at 31 k-points) on 16 vCPUs (AMD EPYC).", "Together these used 45 vCPU-minutes."]}}